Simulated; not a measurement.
{"formula": "LiHoGe", "space_group": "P-62m", "property": "electric field gradients and quadrupole couplings", "method": {"name": "r²SCAN", "program": "our DFT code", "known_error": "In our tests on 74 crystals, 83 quadrupole couplings of various elements lay typically 10% from the measured ones, and within 25% four times in five, though small ones can be far off."}, "notes": ["The gradients are for atoms at rest. Vzz is the tensor's principal value of largest size. A coupling is the size of eQVzz/h, for the isotope's tabulated quadrupole moment Q (Stone, IAEA, INDC(NDS)-0833, 2021). A site's number counts its element's sites in the structure's order.", "In our tests on five metals of lanthanides with 4f in the core, each relaxed in both codes, our DFT code's and VASP's gradients at atoms other than the lanthanide and Pt differed by up to a quarter, and small ones and their asymmetries by more.", "Any hyperfine field from the 4f moments of Ho is left out.", "The remaining notes are on the crystal's structure and ground state.", "Ho is calculated as trivalent, with its 4f electrons held in the core, so their moment and levels are left out. Its PAW file is pslibrary's, regenerated with an added f projector that was set by agreement with VASP."], "caution": "Some of these results are doubtful; see the notes after them.", "structure": {"cell": {"a": 7.019, "c": 4.212}, "sites": [["Li", "3f", 0.233, 0, 0], ["Ho", "3g", 0.5768, 0, 0.5], ["Ge", "1b", 0, 0, 0.5], ["Ge", "2c", "1/3", "2/3", 0]], "relaxed_in": "r²SCAN", "starting_structure": "a calculated one from the Materials Project"}, "values": {"sites": {"Li": {"Vzz_1e21_V_per_m2": 0.05, "asymmetry": 0.18, "Vzz_axis": "at right angles to c", "isotope": "7Li", "quadrupole_coupling_size_MHz": 0.046, "highest_NQR_line_MHz": 0.023}, "Ho": {"Vzz_1e21_V_per_m2": null}, "Ge1": {"Vzz_1e21_V_per_m2": -4.65, "asymmetry": 0.0, "isotope": "73Ge", "quadrupole_coupling_size_MHz": 22.0, "highest_NQR_line_MHz": 3.67}, "Ge2": {"Vzz_1e21_V_per_m2": -1.5, "asymmetry": 0.0, "isotope": "73Ge", "quadrupole_coupling_size_MHz": 7.11, "highest_NQR_line_MHz": 1.19}}}, "ground_state": {"method": "r²SCAN", "program": "our DFT code", "energy_above_hull_meV_per_atom": 0, "magnetic_order_without_4f_moments": "none"}, "notes_on_the_results": {"notes": ["In 10²¹ V/m², Vzz comes out as +15.2 (asymmetry 0.45) at Ho. That isn't given as a value, since the 4f electrons are frozen as a round shell, which leaves out their own gradient.", "At Ge1 and Ge2, a coarser mesh of k-points may change the gradient by up to a quarter, or by 0.04 × 10²¹ V/m² where it is small.", "The remaining notes are on the crystal's structure and ground state.", "Learned potentials relaxed some other structures of this formula and put them higher, and DFT didn't calculate them, so one may still be lower.", "The ground state's bands, in r²SCAN, touch or overlap only slightly, and that functional can close a real gap."]}, "run_times": {"this_property": ["Our DFT code, r²SCAN single point with electric field gradients (9 atoms, 2,736 k-points): 13 s on 16 vCPUs (AMD EPYC).", "Our DFT code, r²SCAN single point with electric field gradients (9 atoms, 1,215 k-points): 25 s on 4 vCPUs (AMD EPYC).", "Together these used 5.1 vCPU-minutes."]}}